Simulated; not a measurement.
{"material": "Fm-3m TiN(100) on Pm-3m VIr₃(100)", "family": "joints between two conductors", "design": {"substrate": "VIr3", "film": "TiN", "fit": 1}, "method": "One abrupt interface between two stoichiometric slabs in vacuum, at 0 K, with the film strained to the substrate. Indices are on the axes of each space group's standard setting. Each crystal was relaxed beforehand in r²SCAN+rVV10 in VASP. The learned potential PET-MAD ranked its faces and endings, and with D3 chose the arrangement, and but for magnetic metals and some other magnets set the film's thinning and inner displacements and each slab's far face, which DFT holds as they are. r²SCAN+rVV10 in our DFT code (PAW, 480 eV, dipole correction) relaxed up to 6 Å on each side of the interface, and the same atoms of each slab alone, for up to three pairs of endings. The values are those of the pair with the highest work of separation less the cost of its two cuts, which is the potential's less what the bare slabs gain in DFT.", "check_against_measurements": {"summary": "The works were compared with published values for 30 pairs. The 6 pairs of solid elements, whose values rest on estimated surface energies, were 0.27 J/m² off (root mean square), but the 24 of a metal on a carbide, nitride or boride, mostly measured as liquid drops and then raised by 28% (the median by which the solid metals' calculated surface energies exceed their liquids' measured surface tensions), were 1.3 J/m² too high on average, and their differences hardly beat predicting none (1.15 against 1.26 J/m²). The work functions of 41 faces, nearly all of elements, were 0.31 eV off, and 0.11 eV too low on average. Works between other compounds, and the distance, are unchecked. About a fifth of the library was added after this comparison: most of its magnets, ordered alloys and semimetals, every crystal of over 24 atoms, and those with Pr, Nd or a noble gas.", "properties": {"work of separation": {"bar": "missed, with an error in a change of 1.18 J/m², against a bar of 0.45 and 1.44 for predicting no change", "least_change_taken_as_resolved": "1.45 J/m²"}, "contact potential": {"bar": "missed, with an error in a change of 0.41 eV, against a bar of 0.30 and 0.82 for predicting no change", "least_change_taken_as_resolved": "0.45 eV"}}}, "warnings": ["Nothing tests how far the two crystals would react in time, or whether this interface could be grown. Other faces, endings or oxygen contents can give very different values."], "substrate": {"formula": "VIr3", "space_group": "Pm-3m", "lattice_lengths_A": [3.8, 3.8, 3.8], "face": "(100)", "cells_in_the_ending": 1, "outer_planes_before_relaxing": "VIr, Ir₂ at 1.9 Å", "on_the_relaxed_bare_face": "each element's outermost atom lies at a depth of 0.0 Å for Ir and 0.0 Å for V", "bare_work_function_eV": 5.25}, "film": {"formula": "TiN", "space_group": "Fm-3m", "lattice_lengths_A": [4.233, 4.233, 4.233], "face": "(100)", "cells_in_the_ending": 1, "outer_planes_before_relaxing": "TiN, TiN at 2.1 Å", "on_the_relaxed_bare_face": "each element's outermost atom lies at a depth of 0.0 Å for N and 0.2 Å for Ti", "note": "The lattice lengths are the unstrained crystal's, and the bare levels the strained film's.", "bare_work_function_eV": 2.82}, "fit": "8 cells of TiN(100) on 5 of VIr₃(100), with [010] along [012], in 72.2 Å² and 176 atoms; the film is strained by +0.4% and +0.4% in the plane and +0.1% along its normal", "values": {"work_of_separation_J_per_m2": 3.2, "shortest_distance_across_A": 2.03, "contact_potential_eV": -2.43}, "standard_errors": {}, "definitions": {"work_of_separation_J_per_m2": "The energy to part the interface into two relaxed slabs, with the film still strained.", "shortest_distance_across_A": "The shortest distance between an atom of the substrate and one of the film.", "contact_potential_eV": "The film's work function less the substrate's, on the bare faces that join."}, "search": ["the learned potential PET-MAD, with D3's dispersion, relaxed 32 placings of 2 pairs of endings, and has a work of separation of 3.45 J/m² for this one", "VIr₃ ends, before relaxing and in one cell of its face, in VIr, Ir₂ at 1.9 Å", "TiN ends, before relaxing and in one cell of its face, in TiN, TiN at 2.1 Å"], "other_endings": ["in the same DFT with VIr₃ ending in Ir₂, VIr at 1.9 Å, which ranks 0.34 J/m² behind: contact potential −2.37 eV and work of separation 2.86 J/m², with a bare work function of 5.18 eV for VIr₃ and N–Ir nearest across (its joined cell's furthest atom, of Ir, moved 0.18 Å)"], "bonding": "shortest distance across 2.03 Å (N–V, the film's atom first); contacts within 1.17 times their covalent radii and 0.7 Å of both atoms' shortest: N–V 5.5 per nm² at 2.03 Å, N–Ir 5.5 per nm² at 2.07 Å, Ti–Ir 6.9 per nm² at 2.43–2.74 Å, Ti–V 1.4 per nm² at 2.69 Å", "structure": {"cell_A": [[3.8, 7.599, 0.0], [-7.599, 3.8, 0.0], [0.0, 0.0, 40.32]], "symbols": "Ir Ir V Ir Ir Ir V Ir Ir Ir V Ir Ir Ir V Ir Ir Ir V Ir Ir Ir V Ir Ir Ir V Ir Ir Ir V Ir Ir Ir V Ir Ir Ir V Ir Ir Ir V Ir Ir Ir V Ir Ir Ir V Ir Ir Ir V Ir Ir Ir V Ir Ir Ir V Ir Ir Ir V Ir Ir Ir V Ir Ir Ir V Ir Ir Ir V Ir Ti N Ti N Ti N Ti N Ti N Ti N Ti N Ti N Ti N Ti N Ti N Ti N Ti N Ti N Ti N Ti N Ti N Ti N Ti N Ti N Ti N Ti N Ti N Ti N Ti N Ti N Ti N Ti N Ti N Ti N Ti N Ti N Ti N Ti N Ti N Ti N Ti N Ti N Ti N Ti N Ti N Ti N Ti N Ti N Ti N Ti N Ti N Ti N", "substrate_atoms": 80, "positions_from_the_learned_potential_A": [[-3.8, 5.7, 7.13], [-1.89, 3.8, 7.13], [-3.79, 3.8, 8.85], [-1.9, 5.7, 8.91], [-3.8, 5.7, 10.83], [-1.9, 3.8, 10.83], [-3.8, 3.8, 12.71], [-1.9, 5.7, 12.71], [-3.8, 5.7, 14.61], [-1.9, 3.8, 14.61], [-3.76, 3.76, 16.49], [-1.9, 5.7, 16.5], [-3.83, 5.71, 18.3], [-1.91, 3.77, 18.31], [-3.07, 3.6, 20.58], [-1.9, 5.71, 20.02], [-3.8, 9.5, 7.13], [-1.89, 7.6, 7.13], [-3.79, 7.6, 8.85], [-1.9, 9.5, 8.91], [-3.8, 9.5, 10.83], [-1.9, 7.6, 10.83], [-3.8, 7.6, 12.71], [-1.9, 9.5, 12.71], [-3.8, 9.5, 14.61], [-1.9, 7.6, 14.61], [-3.84, 7.56, 16.48], [-1.85, 9.55, 16.52], [-3.75, 9.44, 18.36], [-1.88, 7.63, 18.3], [-4.02, 6.86, 20.58], [-1.67, 10.25, 20.68], [0.0, 1.9, 7.13], [-5.69, 3.8, 7.13], [-7.59, 3.8, 8.85], [-5.7, 5.7, 8.91], [0.0, 1.9, 10.83], [-5.7, 3.8, 10.83], [0.0, 0.0, 12.71], [-5.7, 5.7, 12.71], [0.0, 1.9, 14.61], [-5.7, 3.8, 14.61], [-7.6, 3.8, 16.62], [-5.75, 5.75, 16.52], [-0.05, 1.96, 18.37], [-5.64, 3.85, 18.36], [3.8, 7.59, 19.83], [-6.45, 5.92, 20.68], [0.0, 5.7, 7.13], [-5.69, 7.6, 7.13], [0.0, 3.8, 8.85], [1.9, 5.7, 8.91], [0.0, 5.7, 10.83], [1.9, 3.8, 10.83], [0.0, 3.8, 12.71], [1.9, 5.7, 12.71], [0.0, 5.7, 14.61], [1.9, 3.8, 14.61], [0.04, 3.83, 16.48], [1.95, 5.65, 16.52], [0.03, 5.68, 18.3], [1.9, 3.8, 18.66], [0.2, 4.52, 20.57], [2.64, 5.47, 20.68], [-3.8, 1.9, 7.13], [1.91, 7.6, 7.13], [0.0, 7.6, 8.85], [-1.9, 1.9, 8.91], [0.0, 9.5, 10.83], [1.9, 7.6, 10.83], [0.0, 7.6, 12.71], [-1.9, 1.9, 12.71], [-0.0, 9.5, 14.61], [1.9, 7.6, 14.61], [-0.03, 7.64, 16.48], [-1.95, 1.85, 16.52], [-0.0, 9.5, 18.66], [1.83, 7.55, 18.36], [-0.74, 7.82, 20.58], [-2.13, 1.16, 20.68], [-0.96, 7.6, 33.01], [-2.85, 8.55, 33.19], [-2.86, 8.55, 31.02], [-0.96, 7.6, 31.04], [-0.96, 7.6, 28.94], [-2.86, 8.55, 28.91], [-2.86, 8.54, 26.81], [-0.96, 7.6, 26.81], [-0.96, 7.59, 24.69], [-2.86, 8.55, 24.69], [-2.87, 8.56, 22.59], [-0.94, 7.62, 22.58], [-2.85, 3.8, 33.01], [-4.75, 4.75, 33.19], [-4.76, 4.75, 31.02], [-2.86, 3.8, 31.04], [-2.86, 3.8, 28.94], [-4.76, 4.75, 28.91], [-4.75, 4.75, 26.81], [-2.85, 3.8, 26.81], [-2.86, 3.81, 24.69], [-4.76, 4.74, 24.69], [-4.77, 4.74, 22.59], [-2.88, 3.78, 22.58], [-0.01, 4.75, 33.01], [-1.9, 5.7, 33.19], [-1.91, 5.7, 31.02], [-0.01, 4.75, 31.04], [-0.01, 4.75, 28.94], [-1.91, 5.7, 28.91], [-1.91, 5.7, 26.81], [-0.01, 4.75, 26.81], [-0.02, 4.75, 24.69], [-1.91, 5.7, 24.67], [-1.91, 5.7, 22.5], [0.01, 4.73, 22.58], [2.84, 5.7, 33.01], [0.95, 6.65, 33.19], [0.94, 6.65, 31.02], [2.84, 5.7, 31.04], [2.84, 5.7, 28.94], [0.94, 6.65, 28.91], [0.93, 6.65, 26.81], [2.84, 5.7, 26.82], [2.84, 5.71, 24.75], [0.94, 6.65, 24.69], [0.95, 6.66, 22.59], [2.84, 5.72, 22.7], [1.89, 8.55, 33.01], [-0.0, 9.5, 33.19], [-0.01, 9.5, 31.02], [1.89, 8.55, 31.04], [1.89, 8.55, 28.94], [-0.01, 9.5, 28.91], [-0.01, 9.5, 26.82], [1.89, 8.55, 26.83], [-1.89, 0.95, 24.75], [-0.01, 9.5, 24.73], [-0.0, 9.5, 22.69], [-1.88, 0.95, 22.7], [0.94, 1.9, 33.01], [-0.95, 2.85, 33.19], [-0.96, 2.85, 31.02], [0.94, 1.9, 31.04], [0.94, 1.9, 28.94], [-0.96, 2.85, 28.91], [-0.96, 2.86, 26.81], [0.94, 1.9, 26.82], [-6.66, 5.68, 24.75], [-0.95, 2.85, 24.69], [-0.95, 2.84, 22.59], [-6.65, 5.67, 22.7], [-3.8, 6.65, 33.01], [1.9, 3.8, 33.19], [1.89, 3.8, 31.02], [-3.81, 6.65, 31.04], [-3.81, 6.65, 28.94], [1.89, 3.8, 28.91], [1.89, 3.8, 26.82], [-3.8, 6.65, 26.81], [-3.8, 6.65, 24.69], [1.89, 3.8, 24.73], [1.89, 3.8, 22.69], [-3.83, 6.66, 22.58], [-1.9, 10.45, 33.01], [3.8, 7.6, 33.19], [3.79, 7.6, 31.02], [-1.91, 10.45, 31.04], [-1.91, 10.45, 28.94], [3.79, 7.6, 28.91], [3.79, 7.6, 26.83], [-1.91, 10.45, 26.82], [-1.92, 10.45, 24.75], [3.79, 7.6, 24.69], [3.79, 7.6, 22.5], [-1.93, 10.44, 22.7]], "relaxed_positions_A": [[-3.8, 5.7, 7.13], [-1.89, 3.8, 7.13], [-3.79, 3.8, 8.85], [-1.9, 5.7, 8.91], [-3.8, 5.7, 10.83], [-1.9, 3.8, 10.83], [-3.8, 3.8, 12.71], [-1.9, 5.7, 12.71], [-3.8, 5.7, 14.61], [-1.9, 3.8, 14.61], [-3.75, 3.77, 16.49], [-1.9, 5.7, 16.53], [-3.84, 5.7, 18.34], [-1.9, 3.76, 18.34], [-3.13, 3.6, 20.57], [-1.9, 5.7, 20.08], [-3.8, 9.5, 7.13], [-1.89, 7.6, 7.13], [-3.79, 7.6, 8.85], [-1.9, 9.5, 8.91], [-3.8, 9.5, 10.83], [-1.9, 7.6, 10.83], [-3.8, 7.6, 12.71], [-1.9, 9.5, 12.71], [-3.8, 9.5, 14.61], [-1.9, 7.6, 14.61], [-3.83, 7.55, 16.49], [-1.85, 9.54, 16.52], [-3.77, 9.46, 18.36], [-1.89, 7.64, 18.34], [-4.0, 6.92, 20.57], [-1.67, 10.16, 20.63], [0.0, 1.9, 7.13], [-5.69, 3.8, 7.13], [-7.59, 3.8, 8.85], [-5.7, 5.7, 8.91], [0.0, 1.9, 10.83], [-5.7, 3.8, 10.83], [0.0, 0.0, 12.71], [-5.7, 5.7, 12.71], [0.0, 1.9, 14.61], [-5.7, 3.8, 14.61], [-7.6, 3.8, 16.63], [-5.74, 5.75, 16.52], [-0.03, 1.93, 18.36], [-5.66, 3.83, 18.36], [3.8, 7.6, 19.87], [-6.37, 5.93, 20.63], [0.0, 5.7, 7.13], [-5.69, 7.6, 7.13], [0.0, 3.8, 8.85], [1.9, 5.7, 8.91], [0.0, 5.7, 10.83], [1.9, 3.8, 10.83], [0.0, 3.8, 12.71], [1.9, 5.7, 12.71], [0.0, 5.7, 14.61], [1.9, 3.8, 14.61], [0.03, 3.84, 16.49], [1.94, 5.65, 16.52], [0.04, 5.69, 18.34], [1.9, 3.8, 18.55], [0.2, 4.47, 20.57], [2.56, 5.47, 20.63], [-3.8, 1.9, 7.13], [1.91, 7.6, 7.13], [0.0, 7.6, 8.85], [-1.9, 1.9, 8.91], [0.0, 9.5, 10.83], [1.9, 7.6, 10.83], [0.0, 7.6, 12.71], [-1.9, 1.9, 12.71], [0.0, 9.5, 14.61], [1.9, 7.6, 14.61], [-0.05, 7.63, 16.49], [-1.95, 1.86, 16.52], [-0.0, 9.5, 18.55], [1.86, 7.57, 18.36], [-0.68, 7.8, 20.57], [-2.13, 1.23, 20.63], [-0.95, 7.6, 33.04], [-2.85, 8.55, 33.22], [-2.85, 8.55, 31.05], [-0.95, 7.6, 31.07], [-0.95, 7.6, 28.97], [-2.85, 8.55, 28.94], [-2.85, 8.54, 26.83], [-0.96, 7.59, 26.85], [-0.95, 7.6, 24.7], [-2.85, 8.55, 24.69], [-2.86, 8.58, 22.6], [-0.93, 7.6, 22.58], [-2.85, 3.8, 33.04], [-4.75, 4.75, 33.22], [-4.75, 4.75, 31.05], [-2.85, 3.8, 31.07], [-2.85, 3.8, 28.97], [-4.75, 4.75, 28.94], [-4.74, 4.75, 26.83], [-2.85, 3.8, 26.85], [-2.86, 3.8, 24.7], [-4.75, 4.75, 24.69], [-4.78, 4.74, 22.6], [-2.88, 3.79, 22.58], [-0.0, 4.75, 33.04], [-1.9, 5.7, 33.22], [-1.9, 5.7, 31.05], [-0.0, 4.75, 31.07], [-0.0, 4.75, 28.97], [-1.9, 5.7, 28.94], [-1.9, 5.7, 26.83], [-0.01, 4.75, 26.85], [-0.0, 4.74, 24.7], [-1.9, 5.7, 24.69], [-1.9, 5.7, 22.51], [0.0, 4.72, 22.58], [2.85, 5.7, 33.04], [0.95, 6.65, 33.22], [0.95, 6.65, 31.05], [2.85, 5.7, 31.07], [2.85, 5.7, 28.97], [0.95, 6.65, 28.94], [0.94, 6.65, 26.83], [2.84, 5.7, 26.85], [2.85, 5.71, 24.76], [0.95, 6.65, 24.69], [0.97, 6.65, 22.6], [2.84, 5.71, 22.66], [1.9, 8.55, 33.04], [-0.0, 9.5, 33.22], [-0.0, 9.5, 31.05], [1.9, 8.55, 31.07], [1.9, 8.55, 28.97], [-0.0, 9.5, 28.94], [-0.0, 9.5, 26.82], [1.9, 8.55, 26.85], [-1.89, 0.94, 24.76], [-0.0, 9.5, 24.73], [-0.0, 9.5, 22.69], [-1.89, 0.95, 22.66], [0.95, 1.9, 33.04], [-0.95, 2.85, 33.22], [-0.95, 2.85, 31.05], [0.95, 1.9, 31.07], [0.95, 1.9, 28.97], [-0.95, 2.85, 28.94], [-0.96, 2.86, 26.83], [0.95, 1.9, 26.85], [-6.66, 5.68, 24.76], [-0.96, 2.85, 24.69], [-0.95, 2.82, 22.6], [-6.65, 5.68, 22.66], [-3.8, 6.65, 33.04], [1.9, 3.8, 33.22], [1.9, 3.8, 31.05], [-3.8, 6.65, 31.07], [-3.8, 6.65, 28.97], [1.9, 3.8, 28.94], [1.9, 3.8, 26.82], [-3.8, 6.65, 26.85], [-3.8, 6.65, 24.7], [1.9, 3.8, 24.73], [1.9, 3.8, 22.69], [-3.81, 6.68, 22.58], [-1.9, 10.45, 33.04], [3.8, 7.6, 33.22], [3.8, 7.6, 31.05], [-1.9, 10.45, 31.07], [-1.9, 10.45, 28.97], [3.8, 7.6, 28.94], [3.8, 7.6, 26.84], [-1.9, 10.45, 26.85], [-1.92, 10.45, 24.76], [3.8, 7.6, 24.7], [3.8, 7.6, 22.57], [-1.92, 10.44, 22.66]], "largest_force_eV_per_A": 0.073}, "run_times": ["structure search with the learned potential PET-MAD and D3 (176 atoms): 212 s on 16 vCPUs (Intel Xeon).", "r²SCAN+rVV10 relaxation of a slab in our DFT code, 5 runs (80 to 176 atoms): 37 to 726 s each on 16 vCPUs (AMD EPYC, Intel Xeon).", "r²SCAN+rVV10 single point of a slab in our DFT code, 2 runs (176 atoms): 283 to 297 s each on 60 vCPUs (Intel Xeon).", "r²SCAN+rVV10 single point of a slab in our DFT code, 3 runs (80 to 96 atoms): 40 to 175 s each on 16 vCPUs (AMD EPYC, Intel Xeon)."]}